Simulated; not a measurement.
{"formula": "CaLaGa", "space_group": "P6_3/mmc", "property": "optical response and colour of a metal", "method": {"name": "r²SCAN", "program": "dft", "known_error": "In our tests on 21 metals, its reflectance near 633 nm missed the measured one by 4 percentage points in the median, but by 19 to 28 in copper, TiN and AuAl₂, and in an earlier test by 38 in VN."}, "notes": ["The spectrum is that of independent particles, without local fields or spin–orbit coupling. The free electrons' damping isn't calculated, but taken as 0.1 eV. The transitions between bands are smeared by 0.1 eV, and their lifetimes, which would smooth peaks and dips, are left out.", "A reflectance is a flat surface's at normal incidence, and the colour is that of its mirror reflection in daylight. They and ε are means over polarisations. The film is free-standing and has that mean ε, and the sunlight is AM1.5G. The sphere is far smaller than the wavelength, and a value for a range is a mean over photon energy. The dip is the lowest clear local minimum from 390 to 750 nm, and its place is only rough.", "r²SCAN misplaces the f levels of La, so the transitions from or to them are unreliable."], "caution": "Some of these results are doubtful; see the notes after them.", "structure": {"cell": {"a": 5.364, "c": 6.94}, "sites": [["Ca", "2a", 0, 0, 0], ["La", "2c", "1/3", "2/3", 0.25], ["Ga", "2d", "1/3", "2/3", 0.75]], "relaxed_in": "r²SCAN", "starting_structure": "a calculated one from the Alexandria database"}, "values": {"unscreened_plasma_energy_of_free_electrons_eV": null, "polarisation_of_plasmon_and_onset": "none, as they are those of the mean ε", "lowest_plasmon_eV": null, "interband_onset_eV": null, "reflectance_percent": {"450 nm": 56, "550 nm": 57, "633 nm": 55, "650 nm": 54}, "permittivity_at_633_nm": {"ε1": 1.2, "ε2": 23}, "dip_in_reflectance": {"wavelength_nm": 720, "reflectance_percent": 53}, "interband_ε2": {"0.5 eV": 29, "0.75 eV": 24, "1 eV": 23, "1.25 eV": 30, "1.5 eV": 34, "2 eV": 23, "3 eV": 9.0, "5 eV": 6.7}, "colour_CIELAB": {"L*": 80, "a*": -2, "b*": 1, "C*": 2}, "sunlight_absorbed_by_an_opaque_piece_percent": 45, "daylight_through_a_10_nm_film_percent": 22, "width_of_hyperbolic_range_eV": 0.0, "absorption_of_a_small_sphere_in_water_um2_per_um3": {"400 to 700 nm": 18, "700 to 1350 nm": 4.2}, "mean_interband_ε2_from_800_to_2500_nm": 28}, "ground_state": {"method": "r²SCAN", "program": "dft", "energy_above_hull_meV_per_atom": 0, "magnetic_order": "none"}, "notes_on_the_results": {"notes": ["In this method it is a semimetal, whose few free carriers depend on how the Fermi level is smeared. Their plasma energy comes out about 0.9 eV (0.8 across c and 1.2 along c), which is too rough to count as a value, and the plasmon gets none either.", "Up to 8 eV, the mean ε₂ of the transitions between bands has local peaks of 40 at 1.4 eV and 6.8 at 6.4 eV. It is already over 1 at 0.3 eV, the lowest energy that is looked at, so no onset is given.", "At 633 nm, by axis, ε is −0.27 + 26i across c and 4.2 + 17i along c. Depending on the polarisation, it reflects 58% across c and 48% along c, a contrast of 10 points.", "Between 0.5 and 5 eV, a small sphere of it in water absorbs with its most prominent peak at 3.76 eV, where its cross-section for each volume is 57 μm² per μm³ and ε is −2.6 + 5.5i for the polarisation that absorbs most. By 5 eV that cross-section has risen further, to 79. The sphere's plasmon needs ε₁ near −3.5 and a small ε₂.", "From 3.21 eV to 3.95 eV, ε₁ is negative for one polarisation and positive for another, and that is the widest of several such stretches. But to count as hyperbolic it has to be larger in size than ε₂ in both, and no such range is 0.05 eV wide. Within that stretch it comes nearest at 3.74 eV, where ε is −3.0 + 5.7i across c and 3.4 + 6.6i along c.", "The remaining notes are on the crystal's structure and ground state.", "The ground state's bands, in r²SCAN, touch or overlap only slightly, and that functional can close a real gap."]}, "run_times": {"this_property": ["r²SCAN single point with independent-particle optics (6 atoms, 448 k-points, 82 empty bands, k·p interpolation between the k-points): 35 min on 4 vCPUs (AMD EPYC)."]}}